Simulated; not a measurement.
{"formula": "CaHfF6", "space_group": "Cmme", "property": "band gap", "method": {"name": "HSE06, without phonons or spin–orbit coupling, but for the values that name the coupling", "program": "dft"}, "notes": ["The change that spin–orbit coupling makes to the gap is from HSE06 made self-consistent with it.", "Coordinates of k are in the reciprocal axes of the conventional cell."], "structure": {"cell": {"a": 7.453, "b": 10.535, "c": 5.16}, "sites": [["Ca", "4g", 0, 0.25, 0.469], ["Hf", "4a", 0.25, 0, 0], ["F", "8m", 0, 0.0834, 0.1585], ["F", "16o", 0.1822, 0.1288, 0.7301]], "relaxed_in": "r²SCAN", "starting_structure": "a calculated one from the Open Quantum Materials Database"}, "values": {"band_gap_eV": 9.53, "gap_type": "direct", "valence_top_at": "zone-boundary point k = (0, 1, 0)", "conduction_bottom_at": "zone-boundary point k = (0, 1, 0)", "least_direct_gap_eV": 9.53, "band_gap_with_spin_orbit_eV": 9.51, "least_direct_gap_with_spin_orbit_eV": 9.51}, "ground_state": {"method": "r²SCAN", "program": "dft", "energy_above_hull_meV_per_atom": 13, "band_gap_eV": 7.94, "band_gap_with_spin_orbit_eV": 7.9, "magnetic_order": "none"}, "notes_on_the_results": {"notes": ["The remaining notes are on the crystal's structure and ground state.", "Another structure of this formula, one from our own calculations in space group P4_2/m, lies 7 meV per atom below the crystal."], "on_the_method": {"known_error": "In our tests on 19 halides to which it gave over 6 eV, HSE06 was 2 eV narrower than the measured gap on average."}}, "run_times": {"this_property": ["HSE06 single point with band energies, 2 runs (16 atoms, 36 k-points): 12 s (bands at 1 k-point) and 15 s (bands at 5 k-points) on 16 vCPUs (AMD EPYC).", "HSE06+SOC single point with band energies (16 atoms, 36 k-points, bands at 1 k-point): 51 s on 32 vCPUs (AMD EPYC).", "Together these used 34 vCPU-minutes."]}}